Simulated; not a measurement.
{"formula": "Nb4InSnC2", "space_group": "P-6m2", "property": "plasma frequency and Fermi velocity", "method": {"name": "r²SCAN", "program": "The DFT code and BoltzTraP2 26.3.1", "known_error": "In our tests on 28 metals, its plasma frequencies missed the measured ones by 13% in the median and were mostly too high, most of all in the magnets Fe and FeSn, at 1.7 and 2.6 times the measured."}, "notes": ["BoltzTraP2 interpolated the bands from 132 irreducible k-points. The sums over the Fermi surface are at 300 K, without spin–orbit coupling. The plasma frequency is Drude's, unscreened. All electrons are taken to have one mean free path λ, which isn't calculated. Correlations that make electrons heavier are left out."], "structure": {"cell": {"a": 3.218, "c": 14.137}, "sites": [["Nb", "2g", 0, 0, 0.3355], ["Nb", "2h", "1/3", "2/3", 0.1699], ["In", "1a", 0, 0, 0], ["Sn", "1d", "1/3", "2/3", 0.5], ["C", "2i", "2/3", "1/3", 0.2519]], "relaxed_in": "r²SCAN", "starting_structure": "a calculated one from the Open Quantum Materials Database"}, "values": {"plasma_frequency_eV": 4.55, "rms_fermi_velocity_1e5_m_per_s": 5.26, "resistivity_times_mean_free_path_1e-16_ohm_m2": 13.5, "lowest_plasma_frequency_eV": 2.2, "highest_plasma_frequency_eV": 5.35, "resistivity_times_mean_free_path_along_best_axis_1e-16_ohm_m2": 10.0, "resistivity_times_mean_free_path_along_worst_axis_1e-16_ohm_m2": 44.0}, "ground_state": {"method": "r²SCAN", "program": "dft", "energy_above_hull_meV_per_atom": 6, "magnetic_order": "none"}, "notes_on_the_results": {"notes": ["The plasma frequency is 5.35 eV in the ab plane and 2.20 along c, with a root mean square of 4.55. On their own k-mesh, these sums have 0.45 states per eV and atom at the Fermi level.", "The resistivity times λ is 10.0 × 10⁻¹⁶ Ω m² in the ab plane and 44.0 along c, with a harmonic mean of 13.5."]}, "run_times": {"this_property": ["r²SCAN single point with band energies, 2 runs (8 atoms, 432 k-points): 20 s (bands at 72 k-points) and 26 s (bands at 132 k-points) on 4 vCPUs (AMD EPYC).", "r²SCAN single point with band energies (8 atoms, 432 k-points, bands at 320 k-points): 19 s on 16 vCPUs (AMD EPYC).", "BoltzTraP2, band interpolation and Boltzmann transport, 2 runs (8 atoms, 5 bands): 7 s (132 irreducible k-points) and 8 s (72 irreducible k-points) on 4 vCPUs (AMD EPYC).", "Together these used 9.1 vCPU-minutes."]}}